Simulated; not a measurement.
{"formula": "Mo9Se11", "space_group": "P6_3/m", "property": "Raman spectrum", "method": {"name": "harmonic modes at Γ, from force constants by perturbation theory in r²SCAN", "program": "The DFT code, with our own scripts for the modes and their symmetries", "known_error": "In our tests on 8 metals, half of 23 measured Raman lines were met within 2.1%, but three were 13 to 15% off."}, "notes": ["Only a few kinds of bond are examined in naming a mode's motion, so it may also stretch others.", "The lines' areas aren't calculated.", "The k-points can move a metal's low modes far: in our tests a denser mesh raised one by half in one metal, and made a large imaginary one real in another."], "caution": "Some of these results are doubtful; see the notes after them.", "structure": {"cell": {"a": 9.559, "c": 12.192}, "sites": [["Mo", "6h", 0.1789, 0.5007, 0.25], ["Mo", "12i", 0.1646, 0.6467, 0.0615], ["Se", "4f", "1/3", "2/3", 0.6031], ["Se", "6h", 0.0099, 0.6414, 0.25], ["Se", "12i", 0.0389, 0.3368, 0.0783]], "relaxed_in": "r²SCAN", "starting_structure": "a measured one from the Crystallography Open Database"}, "values": {"lines_allowed_by_symmetry": 31, "strongest_line_cm-1": null, "strongest_line_percent_of_area": null, "strongest_line_efficiency_1e-9_per_cm_per_sr": null, "total_efficiency_1e-9_per_cm_per_sr": null, "lines": [{"frequency_cm-1": 59, "symmetry": "E2g", "kinetic_energy_and_motion": "Mo 56%, Se 44%"}, {"frequency_cm-1": 66, "symmetry": "Ag", "kinetic_energy_and_motion": "Se 77%, Mo 23%"}, {"frequency_cm-1": 68, "symmetry": "E1g", "kinetic_energy_and_motion": "Se 58%, Mo 42%"}, {"frequency_cm-1": 94, "symmetry": "E1g", "kinetic_energy_and_motion": "Se 87%"}, {"frequency_cm-1": 95, "symmetry": "E2g", "kinetic_energy_and_motion": "Se 69%, Mo 31%"}, {"frequency_cm-1": 103, "symmetry": "E2g", "kinetic_energy_and_motion": "Se 82%, Mo 18%"}, {"frequency_cm-1": 116, "symmetry": "Ag", "kinetic_energy_and_motion": "Se 80%, Mo 20%"}, {"frequency_cm-1": 118, "symmetry": "E1g", "kinetic_energy_and_motion": "Se 85%, Mo 15%"}, {"frequency_cm-1": 126, "symmetry": "E2g", "kinetic_energy_and_motion": "Se 53%, Mo 47%"}, {"frequency_cm-1": 128, "symmetry": "E1g", "kinetic_energy_and_motion": "Se 73%, Mo 27%"}, {"frequency_cm-1": 139, "symmetry": "Ag", "kinetic_energy_and_motion": "Mo 58%, Se 42%"}, {"frequency_cm-1": 153, "symmetry": "E2g", "kinetic_energy_and_motion": "Se 75%, Mo 25%"}, {"frequency_cm-1": 161, "symmetry": "E2g", "kinetic_energy_and_motion": "Se 78%, Mo 22%"}, {"frequency_cm-1": 162, "symmetry": "Ag", "kinetic_energy_and_motion": "Se 96%"}, {"frequency_cm-1": 173, "symmetry": "E1g", "kinetic_energy_and_motion": "Se 58%, Mo 42%"}, {"frequency_cm-1": 178, "symmetry": "E1g", "kinetic_energy_and_motion": "Mo 51%, Se 49%; stretches Mo–Se"}, {"frequency_cm-1": 190, "symmetry": "E2g", "kinetic_energy_and_motion": "Mo 52%, Se 48%; stretches Mo–Se"}, {"frequency_cm-1": 190, "symmetry": "Ag", "kinetic_energy_and_motion": "Se 74%, Mo 26%"}, {"frequency_cm-1": 194, "symmetry": "E1g", "kinetic_energy_and_motion": "Mo 58%, Se 42%"}, {"frequency_cm-1": 196, "symmetry": "E2g", "kinetic_energy_and_motion": "Mo 59%, Se 41%"}, {"frequency_cm-1": 210, "symmetry": "Ag", "kinetic_energy_and_motion": "Mo 70%, Se 30%; stretches Mo–Se"}, {"frequency_cm-1": 211, "symmetry": "E2g", "kinetic_energy_and_motion": "Mo 62%, Se 38%; stretches Mo–Se"}, {"frequency_cm-1": 220, "symmetry": "Ag", "kinetic_energy_and_motion": "Se 94%; stretches Mo–Se"}, {"frequency_cm-1": 234, "symmetry": "Ag", "kinetic_energy_and_motion": "Mo 59%, Se 41%; stretches Mo–Se"}, {"frequency_cm-1": 235, "symmetry": "E1g", "kinetic_energy_and_motion": "Mo 85%, Se 15%; stretches Mo–Se"}, {"frequency_cm-1": 251, "symmetry": "Ag", "kinetic_energy_and_motion": "Mo 87%; stretches Mo–Se"}, {"frequency_cm-1": 254, "symmetry": "E2g", "kinetic_energy_and_motion": "Mo 54%, Se 46%; stretches Mo–Se"}, {"frequency_cm-1": 259, "symmetry": "Ag", "kinetic_energy_and_motion": "Mo 94%"}, {"frequency_cm-1": 275, "symmetry": "E1g", "kinetic_energy_and_motion": "Mo 68%, Se 32%; stretches Mo–Se"}, {"frequency_cm-1": 303, "symmetry": "E2g", "kinetic_energy_and_motion": "Mo 75%, Se 25%; stretches Mo–Se"}, {"frequency_cm-1": 304, "symmetry": "Ag", "kinetic_energy_and_motion": "Mo 53%, Se 47%; stretches Mo–Se"}], "optical_modes_by_where_symmetry_allows_them": {"Raman": "11Ag + 9E1g + 11E2g", "infrared": "8Au + 10E1u", "neither Raman nor infrared": "9Bg + 11Bu + 9E2u"}}, "ground_state": {"method": "r²SCAN", "program": "dft", "energy_above_hull_meV_per_atom": 52, "magnetic_order": "none"}, "notes_on_the_results": {"notes": ["In r²SCAN the crystal has no gap, so any laser would be in resonance.", "A separate calculation of its harmonic spectrum, by frozen waves, found no imaginary mode at its own wavevectors."]}, "run_times": {"this_property": ["r²SCAN DFPT Γ-point phonons with their ground state (40 atoms, 108 k-points): 7.4 h on 32 vCPUs (Intel Xeon)."]}}